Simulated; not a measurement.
{"molecule": "Cu(acac)(CO)", "what": "How (acetylacetonato)(carbonyl)copper ionises, takes up an electron and breaks into ions, in the gas", "formula": "C6H7CuO3", "ligands": {"acac": "acetylacetonato", "CO": "carbonyl"}, "about": "Each species is calculated as one molecule in vacuum, in its lowest form found. Molecules are chosen to fill series, and some have never been made.", "series": ["The ions of M(acac)(CO), in the gas", "The ions of Cu(CO)X, in the gas", "The ions of Cu(acac)L (L neutral), in the gas", "Ions by the loss of acac from M(acac)(CO), in the gas", "Ions by the loss of X from Cu(CO)X, in the gas", "Ions by the loss of acac from Cu(acac)L (L neutral), in the gas", "Ions by the loss of CO from M(acac)(CO), in the gas", "Ions by the loss of CO from Cu(CO)X, in the gas", "Ions by the loss of L from Cu(acac)L (L neutral), in the gas"], "method": {"program": "PySCF 2.15.1, with density fitting. Our own code converges most of its orbitals, by direct minimisation, moves the atoms, and does some of its sums in a faster order.", "structures": "Relaxed in ωB97X-D3(BJ) and def2-TZVP (def2-SVP on C and H past 12 atoms), with core potentials beyond Kr, and with diffuse s and p functions for an anion. Differences of its forces gave the harmonic vibrations. Hirshfeld's charges and spins rest on spherical, spin-restricted Hartree–Fock atoms in their ground configurations, with fractional fillings.", "search": "A neutral's shapes, conformers and spins were searched with the learned potential OrbMol-v2, and then with DFT. Each ion was relaxed in its likely spins, first in def2-SVP, from the neutral's structure, from forms that the potential proposed and, with up to 8 atoms, from stretched and bent ones. It's the lowest form that any start reached, even if its bonds changed. Other isomers weren't searched for, and may lie lower.", "energies": "Differences of single points on those structures, with all electrons and scalar relativity (X2C), in x2c-TZVPPall with diffuse s, p and d functions (on H, x2c-TZVPall with a diffuse s). Each electronic state is the lowest found in ωB97X-D3(BJ), and the other methods start from it. Open shells are unrestricted, and so is a singlet where that was found to lower it. The main method is ωB97M-V, whose VV10 term is added after convergence, and B2GP-PLYP is a double hybrid. Each species has the spin that is lowest in ωB97M-V, unless all three other functionals put another lower. PBE0, and r²SCAN more so, tend to spread a hole or an extra electron too widely, which makes such ions too stable. An anion counts only if it holds its electron, in ωB97M-V and at its own structure, since the energy of one that doesn't depends on the basis.", "shared_terms": "Every method's value includes the same spin–orbit shift, from two-component X2C with Boettger's screening, in a split-valence basis, with 30% exact and 70% non-collinear Slater exchange, whose spin part is scaled where a transition metal's spin would otherwise change. In tests that scaling itself lowered a state by up to 0.14 eV (2% of an ionisation energy), and which states had it isn't recorded. The shift can also miss much of a degenerate level's lowering, which matters most in small radicals of heavy metals. Adiabatic values and thresholds are for 0 K, with the same unscaled zero-point energies. Vertical ones have none. An affinity is positive where the anion lies below the neutral.", "neutrals_whose_search_was_refined_in_PBE0-D3(BJ)_in_dft": ["Cu(acac)(CO)", "acac", "Cu(acac)", "CO"]}, "checks_against_measurements": ["On 24 measured vertical ionisation energies of transition metals' compounds (d⁰ and d¹⁰ halides and oxides, metallocenes and two carbonyls), ωB97M-V is off by a mean of 0.22 eV (2.3%), which passes the limit of 5% that was set beforehand, as do its trends. It had no case like this one, so this counts as unchecked.", "On 23 measured adiabatic ionisation energies of transition metals' compounds (small oxides, carbonyls, Cp compounds and three monofluorides), ωB97M-V is off by a mean of 0.22 eV (2.9%), which passes the limit of 5% that was set beforehand, as do its trends. It had no case like this one, so this counts as unchecked.", "On 36 measured adiabatic electron affinities of transition metals' compounds (mostly oxides and carbonyls, with only two halides), ωB97M-V is off by a mean of 0.20 eV (9.8%), which passes the limit of 12% that was set beforehand, as do its trends. It had no case like this one, so this counts as unchecked.", "On 14 measured vertical detachment energies (two thirds of them of metal halides' closed-shell anions), ωB97M-V is off by a mean of 0.13 eV (2.7%), but that is too few to judge. It gave no value for 1 more. Its mean signed error is -2.0%, and its largest is 0.22 eV. Its differences between related molecules are 17% off, and 5 of the 5 that are clearly not zero have the right sign. The other methods' mean errors are PBE0-D3(BJ) 11.1% on 14, r²SCAN-D4 15.0% on 14, B2GP-PLYP-D3(BJ) 5.4% on 14, CCSD(T) 1.2% on 14.", "On 16 measured thresholds of dissociative ionisation (of halomethanes, three hydrides and three carbonyls), ωB97M-V is off by a mean of 0.25 eV (2.1%), which passes the limit of 3% that was set beforehand, as do its trends. It had no case like this one, so this counts as unchecked.", "Vertical affinities and the other thresholds have no check of their own."], "check_of_the_search": "120 of these molecules, of up to 25 atoms, were drawn at random and calculated again from other starts, with twice the search. Of 63 main-group ones, 59 kept their ionisation energies and adiabatic affinity within 0.05 eV (about 0.5% of an ionisation energy), and in 1 a value changed by over 0.2 eV or only one search found the ion. Of 57 with a transition metal, 54 kept their ionisation energies and adiabatic affinity within 0.05 eV (about 0.5% of an ionisation energy), and in none a value changed by over 0.2 eV or only one search found the ion.", "check_in_a_second_code": "Psi4 1.11 repeated ωB97M-V's single points for 56 small molecules drawn at random, from its own first guess and with no search for the electronic state. Of 99 adiabatic ionisation energies and affinities, 88 agree within 0.02 eV (about 0.2% of an ionisation energy, or 1% of an affinity), and 9 differ by over 0.1 eV. In 8 of those Psi4's total energies are the higher, as they would be if it stopped in a higher state. The median difference is 0.3 meV. ", "doubts": ["Some of these results are doubtful; see the notes after them."], "ionisation": {"vertical_ionisation_energy": {"eV": {"ωB97M-V": 8.27, "PBE0-D3(BJ)": 8.26, "r²SCAN-D4": 8.0, "B2GP-PLYP-D3(BJ)": 8.44}, "agreement": "They agree on its sign, and span 0.44 eV (5% of ωB97M-V's).", "of_which_eV": {"spin–orbit": 0.0}}, "adiabatic_ionisation_energy": {"eV": {"ωB97M-V": 7.86, "PBE0-D3(BJ)": 7.91, "r²SCAN-D4": 8.05, "B2GP-PLYP-D3(BJ)": 8.07}, "agreement": "They agree on its sign, and span 0.21 eV (3% of ωB97M-V's).", "of_which_eV": {"zero-point": -0.06, "spin–orbit": 0.0}}, "the_ion's_relaxation_from_the_neutral's_structure_in_ωB97M-V_eV": -0.36, "the_orbital_that_is_emptied_in_ωB97M-V": {"percent_on": {"C 2p": 59, "O 2p": 35}, "rms_radius_Å": 1.8, "without_that_electron_it_is_a": "doublet"}}, "attachment": {"adiabatic_electron_affinity": {"eV": {"ωB97M-V": -0.04, "PBE0-D3(BJ)": 0.07, "r²SCAN-D4": 0.07, "B2GP-PLYP-D3(BJ)": -0.24}, "agreement": "They disagree on its sign, and span 0.31 eV.", "of_which_eV": {"zero-point": 0.08, "spin–orbit": 0.0}}, "anion's_vertical_detachment_energy": {"eV": {"ωB97M-V": 0.39, "PBE0-D3(BJ)": 0.51, "r²SCAN-D4": 0.52, "B2GP-PLYP-D3(BJ)": 0.21}, "agreement": "They agree on its sign, and span 0.31 eV (79% of ωB97M-V's).", "of_which_eV": {"spin–orbit": 0.0}}, "the_extra_electron's_orbital_in_the_relaxed_anion_in_ωB97M-V": {"percent_on": {"C 2p": 61, "O 2p": 21, "beyond the free atoms' filled and partly filled shells": 12}, "rms_radius_Å": 1.9, "without_that_electron_it_is_a": "singlet"}, "notes": ["At the neutral's structure, Cu(acac)(CO)⁻ isn't bound in these calculations, so no vertical affinity is given.", "In ωB97M-V the anion lies above the neutral and a free electron, so it's at best metastable."]}, "breaking": {"a_threshold_is": "The least energy that an electron has to bring, for two parts at rest in their lowest forms. An ion can appear later than that, since no barrier or rate of breaking is calculated, and attachment happens only at the molecule's resonances, which aren't calculated either. A negative threshold means that the step gives out energy. To break a bond into neutrals or an ion pair, an electron usually has to excite the molecule first, which can take several eV more than the energy given. Only the breaks that are listed were calculated, and another, such as one within a ligand or the loss of H2 or HX, may need less.", "breaks": [{"parts": [{"species": "Cu(CO)", "name": "carbonylcopper", "spins": {"Cu(CO)": "doublet", "Cu(CO)⁺": "singlet", "Cu(CO)⁻": "singlet"}, "in_ωB97M-V_eV": {"adiabatic ionisation energy": 6.44, "adiabatic electron affinity, to Cu(CO)⁻ (as loosely held pieces)": 0.82}, "notes": ["Cu(CO)⁻ has 1 stretched or broken Cu–C bond (3.70 Å). Without the long bond, its pieces are Cu (Hirshfeld charge -0.89) and CO (Hirshfeld charge -0.11)."]}, {"species": "acac", "name": "the neutral radical of the acetylacetonato ligand", "spins": {"acac": "doublet", "acac⁺": "singlet", "acac⁻": "singlet"}, "in_ωB97M-V_eV": {"adiabatic ionisation energy, to acac⁺ (rearranged)": 8.28, "adiabatic electron affinity": 2.71}, "notes": ["acac⁺ has 1 new O–C contact at a bonding distance (1.54 Å).", "In the search's def2-SVP, the lowest form with the neutral's bonds is a triplet 1.3 eV higher, which may not be a minimum."]}], "thresholds": [{"bond dissociation energy at 0 K": "Cu(acac)(CO) → Cu(CO) + acac", "eV": {"ωB97M-V": 4.48, "PBE0-D3(BJ)": 4.33, "r²SCAN-D4": 4.6, "B2GP-PLYP-D3(BJ)": 4.8}, "agreement": "They agree on its sign, and span 0.47 eV (10% of ωB97M-V's).", "of_which_eV": {"zero-point": -0.15, "spin–orbit": 0.0}}, {"dissociative ionisation": "e⁻ + Cu(acac)(CO) → Cu(CO)⁺ + acac + 2 e⁻", "eV": {"ωB97M-V": 10.92, "PBE0-D3(BJ)": 11.08, "r²SCAN-D4": 11.67, "B2GP-PLYP-D3(BJ)": 11.37}, "agreement": "They agree on its sign, and span 0.75 eV (7% of ωB97M-V's).", "of_which_eV": {"zero-point": -0.11, "spin–orbit": 0.0}, "dissociation_energy_of_Cu(acac)(CO)⁺_into_these_in_ωB97M-V_eV": 3.06}, {"dissociative ionisation": "e⁻ + Cu(acac)(CO) → Cu(CO) + acac⁺ (rearranged) + 2 e⁻", "eV": {"ωB97M-V": 12.76, "PBE0-D3(BJ)": 12.7, "r²SCAN-D4": 13.02, "B2GP-PLYP-D3(BJ)": 13.12}, "agreement": "They agree on its sign, and span 0.42 eV (3% of ωB97M-V's).", "of_which_eV": {"zero-point": -0.13, "spin–orbit": 0.0}, "dissociation_energy_of_Cu(acac)(CO)⁺_into_these_in_ωB97M-V_eV": 4.91}, {"dissociative attachment": "e⁻ + Cu(acac)(CO) → Cu(CO)⁻ (as loosely held pieces) + acac", "eV": {"ωB97M-V": 3.66, "PBE0-D3(BJ)": 3.68, "r²SCAN-D4": 4.16, "B2GP-PLYP-D3(BJ)": 4.13}, "agreement": "They agree on its sign, and span 0.50 eV (14% of ωB97M-V's).", "of_which_eV": {"zero-point": -0.17, "spin–orbit": 0.0}, "dissociation_energy_of_Cu(acac)(CO)⁻_into_these_in_ωB97M-V_eV": 3.62}, {"dissociative attachment": "e⁻ + Cu(acac)(CO) → Cu(CO) + acac⁻", "eV": {"ωB97M-V": 1.77, "PBE0-D3(BJ)": 1.65, "r²SCAN-D4": 1.89, "B2GP-PLYP-D3(BJ)": 1.99}, "agreement": "They agree on its sign, and span 0.34 eV (19% of ωB97M-V's).", "of_which_eV": {"zero-point": -0.14, "spin–orbit": 0.0}, "dissociation_energy_of_Cu(acac)(CO)⁻_into_these_in_ωB97M-V_eV": 1.73}, {"ion pair": "e⁻ + Cu(acac)(CO) → Cu(CO)⁺ + acac⁻ + e⁻", "eV": {"ωB97M-V": 8.2, "PBE0-D3(BJ)": 8.39, "r²SCAN-D4": 8.96, "B2GP-PLYP-D3(BJ)": 8.56}, "agreement": "They agree on its sign, and span 0.76 eV (9% of ωB97M-V's).", "of_which_eV": {"zero-point": -0.1, "spin–orbit": 0.0}}]}, {"parts": [{"species": "Cu(acac)", "name": "(acetylacetonato)copper", "spins": {"Cu(acac)": "singlet", "Cu(acac)⁺": "doublet", "Cu(acac)⁻": "doublet"}, "in_ωB97M-V_eV": {"adiabatic ionisation energy": 7.74, "adiabatic electron affinity": 0.3}}, {"species": "CO", "name": "carbon monoxide", "spins": {"CO": "singlet", "CO⁺": "doublet"}, "in_ωB97M-V_eV": {"adiabatic ionisation energy": 14.21}, "notes": ["No form of CO⁻ was found that holds its electron and lies less than 1 eV above CO, in ωB97X-D3(BJ) and without zero-point energy."]}], "thresholds": [{"bond dissociation energy at 0 K": "Cu(acac)(CO) → Cu(acac) + CO", "eV": {"ωB97M-V": 1.4, "PBE0-D3(BJ)": 1.64, "r²SCAN-D4": 2.07, "B2GP-PLYP-D3(BJ)": 1.73}, "agreement": "They agree on its sign, and span 0.67 eV (48% of ωB97M-V's).", "of_which_eV": {"zero-point": -0.08, "spin–orbit": 0.0}}, {"dissociative ionisation": "e⁻ + Cu(acac)(CO) → Cu(acac)⁺ + CO + 2 e⁻", "eV": {"ωB97M-V": 9.13, "PBE0-D3(BJ)": 9.12, "r²SCAN-D4": 9.33, "B2GP-PLYP-D3(BJ)": 10.13}, "agreement": "They agree on its sign, and span 1.01 eV (11% of ωB97M-V's).", "of_which_eV": {"zero-point": -0.07, "spin–orbit": 0.0}, "dissociation_energy_of_Cu(acac)(CO)⁺_into_these_in_ωB97M-V_eV": 1.28}, {"dissociative ionisation": "e⁻ + Cu(acac)(CO) → Cu(acac) + CO⁺ + 2 e⁻", "eV": {"ωB97M-V": 15.61, "PBE0-D3(BJ)": 15.62, "r²SCAN-D4": 15.9, "B2GP-PLYP-D3(BJ)": 15.75}, "agreement": "They agree on its sign, and span 0.29 eV (2% of ωB97M-V's).", "of_which_eV": {"zero-point": -0.07, "spin–orbit": 0.0}, "dissociation_energy_of_Cu(acac)(CO)⁺_into_these_in_ωB97M-V_eV": 7.76}, {"dissociative attachment": "e⁻ + Cu(acac)(CO) → Cu(acac)⁻ + CO", "eV": {"ωB97M-V": 1.1, "PBE0-D3(BJ)": 1.23, "r²SCAN-D4": 1.56, "B2GP-PLYP-D3(BJ)": 1.46}, "agreement": "They agree on its sign, and span 0.46 eV (42% of ωB97M-V's).", "of_which_eV": {"zero-point": -0.13, "spin–orbit": 0.0}, "dissociation_energy_of_Cu(acac)(CO)⁻_into_these_in_ωB97M-V_eV": 1.07}, {"ion pair": "e⁻ + Cu(acac)(CO) → Cu(acac)⁻ + CO⁺ + e⁻", "eV": {"ωB97M-V": 15.32, "PBE0-D3(BJ)": 15.21, "r²SCAN-D4": 15.39, "B2GP-PLYP-D3(BJ)": 15.48}, "agreement": "They agree on its sign, and span 0.27 eV (2% of ωB97M-V's).", "of_which_eV": {"zero-point": -0.12, "spin–orbit": 0.0}}]}], "notes": ["In ωB97M-V the lowest dissociative ionisation here is e⁻ + Cu(acac)(CO) → Cu(acac)⁺ + CO + 2 e⁻, at 9.13 eV. It's the lowest in the other methods too.", "In ωB97M-V the lowest dissociative attachment here is e⁻ + Cu(acac)(CO) → Cu(acac)⁻ + CO, at 1.10 eV. It's the lowest in the other methods too."]}, "structures": [{"species": "Cu(acac)(CO)", "spin": "singlet", "in_ωB97X-D3(BJ)": {"parts": [{"part": "Cu", "count": 1, "Hirshfeld_charge_e": 0.42}, {"part": "acac", "count": 1, "distances_Å": {"Cu–O": [1.947, 1.947]}, "Hirshfeld_charge_e": -0.42}, {"part": "CO", "count": 1, "distances_Å": {"Cu–C": 1.818}, "Hirshfeld_charge_e": 0.0}], "angles_degrees": {"C–Cu–O": [131, 132], "O–Cu–O": [97]}, "zero_point_energy_eV": 3.294, "atoms_Å": "Cu 0.000 0.000 0.000; C 3.067 1.749 2.316; C 1.863 0.913 1.941; O 1.518 0.984 0.719; C 1.232 0.143 2.938; C 0.106 -0.686 2.755; C -0.443 -1.444 3.943; O -0.518 -0.870 1.663; H 2.856 2.804 2.081; H 3.922 1.442 1.693; H 3.336 1.657 3.377; H 1.653 0.192 3.943; H -1.494 -1.153 4.097; H 0.125 -1.263 4.865; H -0.435 -2.521 3.713; C -0.708 -0.085 -1.672; O -1.150 -0.141 -2.714"}}, {"species": "Cu(acac)(CO)⁺", "spin": "doublet", "⟨S²⟩_in_ωB97M-V": 0.76, "starts_relaxed": {"by the learned potential": 22, "by DFT": 3}, "in_ωB97X-D3(BJ)": {"parts": [{"part": "Cu", "count": 1, "Hirshfeld_charge_e": 0.47, "Hirshfeld_spin": 0.01}, {"part": "acac", "count": 1, "distances_Å": {"Cu–O": [2.028, 2.035]}, "Hirshfeld_charge_e": 0.42, "Hirshfeld_spin": 0.98}, {"part": "CO", "count": 1, "distances_Å": {"Cu–C": 1.868}, "Hirshfeld_charge_e": 0.12, "Hirshfeld_spin": 0.0}], "angles_degrees": {"C–Cu–O": [135, 136], "O–Cu–O": [89]}, "zero_point_energy_eV": 3.233, "atoms_Å": "Cu 0.000 0.000 0.000; C 2.995 1.975 2.493; C 1.843 1.114 2.074; O 1.496 1.055 0.890; C 1.151 0.351 3.128; C 0.003 -0.552 2.934; C -0.546 -1.236 4.148; O -0.495 -0.747 1.820; H 2.657 2.717 3.235; H 3.423 2.485 1.622; H 3.765 1.355 2.981; H 1.524 0.466 4.150; H -0.877 -0.483 4.882; H 0.245 -1.833 4.631; H -1.387 -1.883 3.871; C -0.628 -0.187 -1.749; O -1.006 -0.299 -2.801"}}, {"species": "Cu(acac)(CO)⁻", "spin": "doublet", "⟨S²⟩_in_ωB97M-V": 0.75, "starts_relaxed": {"by the learned potential": 18, "by DFT": 2}, "in_ωB97X-D3(BJ)": {"parts": [{"part": "Cu", "count": 1, "Hirshfeld_charge_e": 0.23, "Hirshfeld_spin": 0.22}, {"part": "acac", "count": 1, "distances_Å": {"Cu–O": [2.064, 2.065]}, "Hirshfeld_charge_e": -0.63, "Hirshfeld_spin": 0.03}, {"part": "CO", "count": 1, "distances_Å": {"Cu–C": 1.841}, "Hirshfeld_charge_e": -0.59, "Hirshfeld_spin": 0.75}], "angles_degrees": {"C–Cu–O": [135], "O–Cu–O": [89]}, "zero_point_energy_eV": 3.215, "atoms_Å": "Cu 0.000 0.000 0.000; C 3.102 1.835 2.469; C 1.896 0.982 2.090; O 1.558 1.027 0.882; C 1.272 0.225 3.112; C 0.145 -0.611 2.921; C -0.407 -1.354 4.134; O -0.462 -0.812 1.841; H 2.887 2.886 2.216; H 3.965 1.521 1.862; H 3.361 1.764 3.536; H 1.688 0.294 4.119; H -1.460 -1.066 4.279; H 0.157 -1.149 5.056; H -0.388 -2.436 3.928; C -0.828 0.043 -1.643; O -1.201 -0.141 -2.764"}}], "notes_on_the_results": {"doubts": ["The double hybrid lies 0.81 eV outside the other functionals' range for e⁻ + Cu(acac)(CO) → Cu(acac)⁺ + CO + 2 e⁻. Either side may be wrong, as where one determinant describes a species badly.", "The methods disagree on the spin of Cu(CO)⁻: the triplet is lower in r²SCAN-D4, by up to 0.06 eV. The relaxed Cu(CO)⁻ is taken as the singlet in every method.", "In r²SCAN-D4, Cu(acac)(CO)⁺ at the neutral's structure slid away from the electronic state that it started in.", "In r²SCAN-D4 the adiabatic ionisation energy is above the vertical one, by up to 0.11 eV in electronic energy, which a method's own lowest structures and states couldn't give. These are single points on ωB97X-D3(BJ)'s, so at least one of the two values is poor there."]}, "run_times": ["ωB97X-D3(BJ) relaxations of a neutral species, with its vibrations, and its single points in four functionals and with spin–orbit coupling, and its ions at that structure, its Hartree–Fock orbitals and its dipole in small fields, in PySCF, 3 runs (14 to 17 atoms): 653 to 1,532 s each on 8 vCPUs (AMD EPYC, Intel Xeon).", "search over the ions' shapes, conformers and spins, with the learned potential OrbMol-v2, 4 runs (3 to 17 atoms): 24 to 151 s each on 4 vCPUs (AMD EPYC).", "ωB97X-D3(BJ) relaxations of a cation, with its vibrations, and its single points in four functionals and with spin–orbit coupling, in PySCF, 3 runs (14 to 17 atoms): 431 to 2,107 s each on 8 vCPUs (AMD EPYC, Intel Xeon).", "ωB97X-D3(BJ) relaxations of an anion, with its vibrations, and its single points in four functionals and with spin–orbit coupling, in PySCF, 3 runs (14 to 17 atoms): 517 to 2,778 s each on 8 vCPUs (AMD EPYC, Intel Xeon).", "search over shapes, conformers and spins, with the learned potential OrbMol-v2 (3 atoms): 13 s on 4 vCPUs (AMD EPYC).", "ωB97X-D3(BJ) relaxations of a neutral species, with its vibrations, and its single points in four functionals and with spin–orbit coupling, and its ions at that structure, its Hartree–Fock orbitals and its dipole in small fields, in PySCF, 2 runs (2 to 3 atoms): 21 to 272 s each on 4 vCPUs (AMD EPYC).", "ωB97X-D3(BJ) relaxations of a cation, with its vibrations, and its single points in four functionals and with spin–orbit coupling, in PySCF, 2 runs (2 to 3 atoms): 26 to 78 s each on 4 vCPUs (AMD EPYC).", "ωB97X-D3(BJ) relaxations of an anion, with its vibrations, and its single points in four functionals and with spin–orbit coupling, in PySCF (3 atoms): 272 s on 4 vCPUs (Intel Xeon).", "ωB97X-D3(BJ) relaxations of an anion, in PySCF (2 atoms): 14 s on 4 vCPUs (AMD EPYC)."]}